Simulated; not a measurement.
{"formula": "LaY2Ni4Al2", "space_group": "C2/m", "property": "plasma frequency and Fermi velocity", "method": {"name": "r²SCAN", "program": "The DFT code and BoltzTraP2 26.3.1", "known_error": "In our tests on 28 metals, its plasma frequencies missed the measured ones by 13% in the median and were mostly too high, most of all in the magnets Fe and FeSn, at 1.7 and 2.6 times the measured."}, "notes": ["BoltzTraP2 interpolated the bands from 7050 irreducible k-points. The sums over the Fermi surface are at 300 K, without spin–orbit coupling. The plasma frequency is Drude's, unscreened. All electrons are taken to have one mean free path λ, which isn't calculated. Correlations that make electrons heavier are left out."], "values": {"plasma_frequency_eV": 3.12, "rms_fermi_velocity_1e5_m_per_s": 3.19, "resistivity_times_mean_free_path_1e-16_ohm_m2": 18.4, "lowest_plasma_frequency_eV": 2.27, "highest_plasma_frequency_eV": 4.07, "resistivity_times_mean_free_path_along_best_axis_1e-16_ohm_m2": 12.5, "resistivity_times_mean_free_path_along_worst_axis_1e-16_ohm_m2": 30.5}, "structure": {"cell": {"a": 10.029, "b": 4.153, "c": 8.114, "beta": 98.19}, "sites": [["La", "2a", 0, 0, 0], ["Y", "4i", 0.374, 0, 0.6149], ["Ni", "4i", 0.0862, 0, 0.6307], ["Ni", "4i", 0.2603, 0, 0.9116], ["Al", "4i", 0.3205, 0, 0.2201]], "relaxed_in": "r²SCAN", "starting_structure": "a calculated one from the Open Quantum Materials Database"}, "ground_state": {"method": "r²SCAN", "program": "dft", "energy_above_hull_meV_per_atom": 0, "magnetic_order": "none"}, "notes_on_the_results": {"notes": ["The plasma frequency is 4.07 eV along b, 2.74 at 9° from the normal to the bc plane and 2.27 at 9° from c, with a root mean square of 3.12. On their own k-mesh, these sums have 0.68 states per eV and atom at the Fermi level.", "The resistivity times λ is 12.5 × 10⁻¹⁶ Ω m² along b, 19.8 at 6° from the normal to the bc plane and 30.5 at 6° from c, with a harmonic mean of 18.4."]}, "run_times": {"this_property": ["r²SCAN single point with band energies, 15 runs (9 atoms, 288 k-points): from 9 s (bands at 134 k-points) to 33 s (bands at 907 k-points) on 16 vCPUs (AMD EPYC), summing to 5.3 min.", "BoltzTraP2, band interpolation and Boltzmann transport, 4 runs (9 atoms, 8 bands): from 3 s (134 irreducible k-points) to 40 s (2,684 irreducible k-points) on 4 vCPUs (AMD EPYC), summing to 55 s.", "BoltzTraP2, band interpolation and Boltzmann transport (9 atoms, 8 bands, 7,050 irreducible k-points): 2.4 min on 32 vCPUs (AMD EPYC).", "Together these used 2.8 vCPU-hours."]}}